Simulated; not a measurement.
{"formula": "Cu3VS4", "space_group": "P-43m", "property": "relaxed structure and ground state", "method": {"name": "revPBE", "program": "dft", "in_general": "The crystal is relaxed with density functional theory in a plane-wave PAW code, using revPBE, a GGA functional, with spin. DFT starts from a learned potential's guess (PET-MAD or PET-OMat) where that lies near the starting structure, and from the starting structure too where the guess goes far. A few collinear magnetic orders are tried wherever a moment survives, and the relaxation keeps the starting symmetry unless such an order lowers it. All this is at 0 K, for perfectly ordered crystals, without zero-point energy, spin–orbit coupling, a Hubbard U or long-range dispersion forces."}, "values": {"volume_Å3_per_atom": 20.83, "density_g_per_cm3": 3.69, "formation_energy_eV_per_atom": -0.585, "band_gap_eV": 1.01, "least_direct_gap_eV": 1.28, "magnetic_order": "none"}, "structure": {"cell": {"a": 5.503}, "sites": [["Cu", "3c", 0, 0.5, 0.5], ["V", "1b", 0.5, 0.5, 0.5], ["S", "4e", 0.2668, 0.2668, 0.2668]], "relaxed_in": "revPBE", "starting_structure": "a measured one from the Crystallography Open Database", "before_relaxation": {"space_group": "P-43m", "cell": {"a": 5.391}, "sites": [["Cu", "3c", 0, 0.5, 0.5], ["V", "1b", 0.5, 0.5, 0.5], ["S", "4e", 0.2628, 0.2628, 0.2628]]}}, "measured": ["Measured at an unlisted temperature: a = 5.391 Å (Trojer, American Mineralogist 51, 890, 1966; COD 9000142). The relaxed volume is 6.4% larger. In the measured cell, the relaxed fractional coordinates put every atom within 0.04 Å of its measured place."], "notes_on_the_results": {"notes": ["Relaxed Cu₃VS₄: space group P-43m, 8 atoms in the primitive cell, 20.83 Å³ per atom, 3.69 g/cm³", "Neighbours: Cu has 4 S at 2.33 Å and 2 V at 2.75 Å [CuS₄ tetrahedron, angles 102 to 113°]. V has 4 S at 2.22 Å and 6 Cu at 2.75 Å [VS₄ tetrahedron]. S has 1 V at 2.22 Å and 3 Cu at 2.33 Å. The shortest Cu–Cu distance is 3.89 Å.", "Formation energy: −0.585 eV per atom, from fcc Cu (space group Fm-3m), bcc V (space group Im-3m) and orthorhombic S₈ (space group Fddd).", "Magnetism: no moments survive from a start with parallel spins.", "Band gap (revPBE): 1.01 eV, indirect, from R to X. The least direct gap is 1.28 eV, at a point near k = (0.5, 0.5, 0.13). Here k is in the reciprocal axes of the conventional cell."]}, "run_times": {"this_calculation": ["revPBE single point, 2 runs (8 atoms): 5 s (54 k-points, spin-polarised) and 5 s (256 k-points) on 4 vCPUs.", "revPBE relaxation (8 atoms, 54 k-points, 7 steps): 9 s on 4 vCPUs (AMD EPYC).", "revPBE single point with band energies, 3 runs (8 atoms, 54 k-points): from 2 s (bands at 7 k-points) to 5 s (bands at 36 k-points) on 4 vCPUs (AMD EPYC), summing to 11 s.", "Together these used 2.0 vCPU-minutes."]}}